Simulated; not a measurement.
{"formula": "Cs2SrMgI6", "space_group": "Fm-3m", "property": "Bader charges", "method": {"name": "r²SCAN+rVV10, with Bader's analysis of the density", "program": "our DFT code", "known_error": "In our tests on over 100 crystals, our DFT code's and VASP's mean charges of an element differed by 0.01 e in the median, and by about 0.3 e at most, in perchlorates, where our DFT code's match a calculation with all the electrons."}, "notes": ["A Bader charge is not an oxidation state: in a salt it's usually smaller, and in an alloy it also counts how the atoms share the space.", "Our own script averages the atoms' charges, and gives any maximum of the density on a bond between two like atoms of a non-metal or metalloid to those atoms.", "The values leave out spin–orbit coupling.", "The remaining notes are on the crystal's structure and ground state.", "The gap of a halide in r²SCAN+rVV10 is typically 25 to 35% too narrow, by our tests.", "With spin–orbit coupling a gap in r²SCAN+rVV10 is usually too narrow, so it needn't be nearer the real one than the gap without."], "values": {"mean_charges_e": {"Cs": 0.87, "Sr": 1.52, "Mg": 1.69, "I": -0.82}, "mean_basin_volumes_Å3": {"Cs": 44.6, "Sr": 19.4, "Mg": 6.4, "I": 54.9}}, "structure": {"cell": {"a": 12.134}, "sites": [["Cs", "8c", 0.25, 0.25, 0.25], ["Sr", "4a", 0, 0, 0], ["Mg", "4b", 0.5, 0.5, 0.5], ["I", "24e", 0.2619, 0, 0]], "relaxed_in": "r²SCAN+rVV10", "starting_structure": "a calculated one from the Alexandria database"}, "ground_state": {"method": "r²SCAN+rVV10", "program": "our DFT code", "energy_above_hull_meV_per_atom": 40, "magnetic_order": "none"}, "run_times": {"this_property": ["Our DFT code, r²SCAN+rVV10 single point with Bader charges (10 atoms, 5×5×5 k-mesh): 23 s on 4 vCPUs (Intel Xeon)."]}}